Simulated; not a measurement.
{"formula": "Li2Sn5Cl12", "space_group": "C2/m", "property": "Bader charges", "method": {"name": "r²SCAN+rVV10, with Bader's analysis of the density", "program": "our DFT code", "known_error": "In our tests on over 100 crystals, our DFT code's and VASP's mean charges of an element differed by 0.01 e in the median, and by about 0.3 e at most, in perchlorates, where our DFT code's match a calculation with all the electrons."}, "notes": ["Sites are numbered by element in the order of the structure's list, and are given only where an element's atoms differ by 0.05 e or more.", "A Bader charge is not an oxidation state: in a salt it's usually smaller, and in an alloy it also counts how the atoms share the space.", "Our own script averages the atoms' charges, and gives any maximum of the density on a bond between two like atoms of a non-metal or metalloid to those atoms.", "The values leave out spin–orbit coupling.", "The remaining notes are on the crystal's structure and ground state.", "The gap of a halide in r²SCAN+rVV10 is typically 25 to 35% too narrow, by our tests."], "values": {"mean_charges_e": {"Li": 0.91, "Sn": 1.36, "Cl": -0.72}, "charges_of_unlike_sites_e": {"Cl1": -0.79, "Cl2": -0.72, "Cl3": -0.69, "Cl4": -0.71}, "mean_basin_volumes_Å3": {"Li": 3.6, "Sn": 23.1, "Cl": 31.2}}, "structure": {"cell": {"a": 15.846, "b": 7.494, "c": 8.904, "beta": 107.32}, "sites": [["Li", "4g", 0, 0.2199, 0], ["Sn", "2c", 0, 0, 0.5], ["Sn", "4i", 0.3191, 0, 0.6828], ["Sn", "4i", 0.3272, 0, 0.1862], ["Cl", "4i", 0.0068, 0, 0.8092], ["Cl", "4i", 0.4972, 0, 0.7919], ["Cl", "8j", 0.1407, 0.2569, 0.5771], ["Cl", "8j", 0.1645, 0.2608, 0.0942]], "relaxed_in": "r²SCAN+rVV10", "starting_structure": "a calculated one from the Alexandria database"}, "ground_state": {"method": "r²SCAN+rVV10", "program": "our DFT code", "energy_above_hull_meV_per_atom": 52, "magnetic_order": "none"}, "run_times": {"this_property": ["Our DFT code, r²SCAN+rVV10 single point with Bader charges (19 atoms, 96 k-points): 15 s on 16 vCPUs (Intel Xeon)."]}}